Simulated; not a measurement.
{"formula": "C3H3InO6", "space_group": "P6_3", "property": "point defect", "of": {"defect": "interstitial O"}, "method": {"name": "r²SCAN+rVV10 supercell at one k-point, searched from several starting structures in PBEsol, corrected for its size, and set against HSE06's band edges", "program": "VASP 6.6.1, with our DFT code for the band edges and the permittivity, and pydefect 0.10.1 for the correction"}, "notes": ["Charges from +2 to −2 were calculated, in a supercell of 156 atoms whose images lie 12.5 Å apart. There, at one mean-value k-point, away from Γ, VASP relaxed 17 defect structures with PBEsol, and then, with r²SCAN+rVV10, the best at each charge that the defect held. A relaxation stops, often at its first step in the second functional, once it is predicted to gain under 4 meV more in the first or 8 meV in the second, and that gain is counted. One that runs out of steps may have up to 50 meV left. The size correction (after Kumagai and Oba) uses a static permittivity of 4.6 to 5.0 by axis.", "The remaining notes are on the crystal's structure and ground state.", "The gap in r²SCAN+rVV10 is typically 20 to 30% too narrow, by our tests."], "caution": "Some of these results are doubtful; see the notes after them.", "structure": {"cell": {"a": 12.521, "c": 6.734}, "sites": [["In", "6c", 0.0199, 0.3458, 0], ["H", "6c", -0.0148, 0.1419, 0.6744], ["H", "6c", 0.2039, 0.6971, 0.788], ["H", "6c", 0.2197, 0.5382, 0.268], ["C", "6c", 0.0802, 0.2182, 0.6601], ["C", "6c", 0.1251, 0.6066, 0.8239], ["C", "6c", 0.2243, 0.7639, 0.2827], ["O", "6c", 0.0196, 0.5775, 0.7601], ["O", "6c", 0.0477, 0.8485, 0.5531], ["O", "6c", 0.1124, 0.3187, 0.7478], ["O", "6c", 0.1469, 0.5374, 0.9313], ["O", "6c", 0.1555, 0.6815, 0.4043], ["O", "6c", 0.1736, 0.3647, 0.1812]], "relaxed_in": "r²SCAN+rVV10", "starting_structure": "a measured one from the Crystallography Open Database"}, "values": {"host_band_gap_eV": 6.8, "stable_charges": [1, 0, -1, -2], "transition_levels": [{"charges": "+1/0", "above_valence_band_eV": 0.96, "below_conduction_band_eV": 5.85}, {"charges": "0/-1", "above_valence_band_eV": 2.99, "below_conduction_band_eV": 3.82}, {"charges": "-1/-2", "above_valence_band_eV": 4.14, "below_conduction_band_eV": 2.66}], "formation_energy_with_fermi_level_at_valence_band_top_eV": {"+1": 2.81, "0": 3.77, "-1": 6.75, "-2": 10.9}, "formation_energy_with_fermi_level_in_mid_gap_eV": 3.35, "growth_for_these_energies": {"chemical_potentials_from_elements_at_0_K_eV": {"O": -2.08}, "in_equilibrium_with": ["the phases into which the crystal would decompose, in its place", "elemental C", "solid CO₂ from the Materials Project", "solid In(OH)₃ from the Materials Project", "solid InO(OH) from the Materials Project"]}, "unpaired_electrons": {"+1": 1, "0": 0, "-1": 1, "-2": 0}, "capture_of_a_carrier": {"charge_before": 0, "captures": "electron", "zero_phonon_line_eV": 3.82, "relaxation_energy_eV": 3.54, "mean_phonon_energy_meV": null, "huang_rhys_factor": null, "classical_barrier_to_nonradiative_capture_eV": null, "emission_peak_if_radiative_eV": null, "emission_width_at_300_K_eV": null}}, "ground_state": {"method": "r²SCAN+rVV10", "program": "our DFT code", "energy_above_hull_meV_per_atom": 130, "magnetic_order": "none"}, "notes_on_the_results": {"notes": ["Aligned by the mean electrostatic potential, HSE06's valence-band top lies 0.78 eV below r²SCAN+rVV10's, and its conduction-band bottom 0.57 eV above r²SCAN+rVV10's, whose gap is 5.46 eV with the supercell's settings. Unless it is said below, a deep level stays put while those edges move, so its depth changes by that edge's shift.", "At a charge of −2, it has 1 C at 1.40 Å, 1 H at 2.07 Å and 1 In at 2.15 Å, and one H atom has moved 1.0 Å towards it. At a charge of −1, with one unpaired electron and 91% of the atoms' spin on two O, it has 1 C at 1.39 Å, and one H atom has moved 0.9 Å towards it. At a charge of 0, it has 1 O at 1.45 Å, and 2 O atoms have moved 0.6 to 0.8 Å off their sites. At a charge of +1, with one unpaired electron and 61% of the atoms' spin on one O, it has 1 O at 1.36 Å.", "By these energies the crystal can't form from H₂ and O₂ at 1000 K and 1 bar (−0.71 eV for H and −1.10 eV for O), so, of the growths that its competing phases allow, the one that needs the least of those gases is taken, whether or not it is the best. These energies put the crystal 130 meV per atom above its competing phases of other formulas, so it is taken as level with them, which narrows the chemical potentials' range or fixes them. From its element at 0 K, whatever else that would form, it costs 2.08 eV less.", "At a charge of 0 the defect can capture an electron from the conduction-band bottom, which frees 3.82 eV. The atoms then rearrange, by 27.1 amu^½ Å in mass-weighted distance, and give 3.54 eV to phonons, so the emission peaks at 0.27 eV. Of that relaxation, 0.13 eV is the correction for the cell's size, mostly for the ions' polarisation beyond it. The motion and its forces are only those within the cell. An atom moves by 1.5 Å or more, so that distance is too long if a like site lies nearer. By the forces that set off that motion, the phonons' mean energy is 22 meV, and so the Huang–Rhys factor is 162. That makes the band 0.66 eV wide at half its height in the cold, and 1.04 eV at 300 K. The two states' parabolas cross 0.01 eV up, which is the classical barrier to capture without light. Any error in HSE06's gap passes into these energies. One pair of parabolas doesn't describe so long a move, so the phonons' energy, the Huang–Rhys factor and the barrier can't be trusted. By these energies so much of what the capture frees goes to phonons that it would hardly give light, so its peak and width are only for information. The electron is taken from its band's edge, though by this method it first traps itself in this crystal, by 1.42 eV, which would lower the zero-phonon line by as much. In our tests in GaN, this method's emission peaks were 0.15 to 0.9 eV too low.", "With the Fermi level at the valence-band top, the formation energy is 4.62 eV at a charge of +2. By these runs that charge is never stable, and in a larger cell the defect may not keep it.", "With the Fermi level less than 1.35 eV below the conduction-band bottom its energy is below zero, so it would form until it had pushed the Fermi level back. No growth is in equilibrium with so unstable a crystal. Its own atoms' chemical potentials are on average 0.13 eV higher than those that are used, and one element's may be many times that, which would shift the formation energies, but not the levels.", "By this method, the last hole at a charge of +1 is bound hardly more deeply, if at all, than one that traps itself in the perfect crystal, which gains 1.08 eV with its self-interaction avoided. So it may belong or pass to the host, and that charge may not be stable. Each charge's spin was chosen at a k-point that splits degenerate levels, and in PBEsol unless another came close there, so a higher one may be the true one. Only its likeliest places were calculated, so a lower one may have been missed. Only the nearest neighbours are listed, so longer bonds may be left out. HSE06 often makes so wide a gap too narrow, by a few tenths of an eV or, in the widest, by over 2 eV, so levels may lie further from one edge or both than is given, and one just inside the true gap may be missed. The edges' error also passes into the formation energies of charged states, and of those with a shallow or localised carrier."], "on_the_method": {"known_error": "This sort of defect wasn't checked systematically, but donors' levels deeper than 0.1 eV were 0.4 eV from measured ones on average, and anion vacancies' 0.6 eV; formation energies were 0.5 eV off for Schottky and Frenkel pairs, nearly all in halides, and a like calculation of neutral oxygen vacancies was 0.8 eV off."}}, "run_times": {"this_property": ["Our DFT code, r²SCAN single point, 2 runs (78 atoms): 17 s (16 k-points) and 25 s (54 k-points) on 16 vCPUs.", "Our DFT code, r²SCAN single point with band energies, 3 runs (78 atoms): from 13 s (16 k-points, bands at 3 k-points) to 29 s (16 k-points, bands at 28 k-points) on 16 vCPUs (AMD EPYC), summing to 61 s.", "Our DFT code, HSE06 single point (78 atoms, 12 k-points): 3.9 min on 32 vCPUs (Intel Xeon).", "Our DFT code, r²SCAN DFPT Γ-point phonons, permittivity and Born charges with their ground state (78 atoms, 16 k-points, further k-points of its own for the field's response): 7.1 min on 16 vCPUs (AMD EPYC).", "pydefect, finite-size charge corrections, 21 runs: 2 to 6 s each on 4 vCPUs, summing to 55 s.", "Its runs, timed or not, include those on the perfect crystal, and any on an element, but not those behind its hull of competing phases."]}}